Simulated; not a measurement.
{"formula": "CuBr", "space_group": "F-43m", "property": "the band gap in LAK, TASK, mTASK or HLE17, semilocal stand-ins for a hybrid", "method": {"name": "a meta-GGA made for gaps, starting from the crystal as relaxed in r²SCAN", "program": "VASP 6.6.1", "settings": {"functional": "LAK"}, "run_in": "LAK", "in_general": "Each meta-GGA is self-consistent on the ground state's structure and magnetic order, without spin–orbit coupling. In our tests against measured gaps, mean errors for s–p semiconductors and wide-gap insulators were: TASK +0.1 and −0.5 eV, mTASK +0.4 and +0.5, LAK −0.2 and −2.4, HLE17 −0.3 and −1.7, and r²SCAN −0.6 and −2.5. All were low for oxides with empty d shells, and TASK averaged −0.7 in oxides and fluorides. VASP gives the levels, and our own scripts find the band edges. Any check in GPAW calls Libxc through a wrapper of our own for LAK and HLE17, and makes some of its PAW files afresh."}, "structure": {"cell": {"a": 5.656}, "sites": [["Cu", "4a", 0, 0, 0], ["Br", "4c", 0.25, 0.25, 0.25]], "relaxed_in": "r²SCAN", "starting_structure": "a measured one from the Crystallography Open Database"}, "values": {"band_gap_in_LAK_in_eV": 1.18, "excess_of_the_least_direct_gap_over_the_band_gap_in_LAK_in_eV": 0}, "notes_on_the_results": {"notes": ["Band gap in LAK, by VASP, on the structure that r²SCAN gave: 1.18 eV, direct, at Γ.", "Band gap in r²SCAN itself, by our DFT code in the ground state: 0.90 eV, direct, at Γ."]}, "run_times": {"this_calculation": ["VASP, LAK ground state and band-edge search (2 atoms, 432 k-points): 36 s on 16 vCPUs (AMD EPYC)."]}}